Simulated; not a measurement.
{"formula": "Y2AuO2", "space_group": "I4/mmm", "property": "orbital make-up of the electronic states", "method": {"name": "r²SCAN, with Löwdin's projections of the states", "program": "our DFT code", "known_error": "In our tests on 61 crystals, our DFT code and VASP agreed within 0.05 eV on a centre and 1 point on a share nine times in ten, but another choice of orbitals often changes a share by 10 to 60% of itself, and typically moves a centre by 0.1 eV, or by 0.3 for an early metal's d and 0.7 for a metal's p."}, "notes": ["Our DFT code projects the states on free atoms' orbitals, made orthogonal by Löwdin's method, and our own script averages over energy, so counts and shares are approximate.", "A shell's centre is the mean energy of the middle 80% of its filled states, over all its element's atoms, and its marks are the means around their 10% and 90% points. Its count includes its share of the bonds, so a formally empty shell has one too.", "What a shell has below the lowest energy that is counted, as in the 2s bands of N, O and F, is left out, so its count can be short.", "Energies are from the Fermi level, and states are counted down to −12 eV. A shell may have gaps between its marks, so its centre is a mean and needn't be a level. Weight in a distant band can pull a mark far out, and the centre too.", "Densities of states are of both spins, and are converged to about 5%, except beside narrow peaks and in dips. Those at the Fermi level are averaged over about 0.1 eV, so beside a steep edge they take in its tail.", "The d shell of Y is wide enough to take in part of the neighbours' states, so its weight in the filled states and at the Fermi level can be too high.", "These states are calculated without spin–orbit coupling, which would split Au 5d."], "caution": "Some of these results are doubtful; see the notes after them.", "structure": {"cell": {"a": 3.865, "c": 11.898}, "sites": [["Y", "4e", 0, 0, 0.3425], ["Au", "2a", 0, 0, 0], ["O", "4d", 0, 0.5, 0.25]], "relaxed_in": "r²SCAN", "starting_structure": "a calculated one from the Alexandria database"}, "values": {"filled_shells": {"Y 4d": {"electrons_per_atom": 1.4, "centre_eV": -4.62, "lower_mark_eV": -6.1, "upper_mark_eV": -0.7}, "Au 5d": {"electrons_per_atom": 9.7, "centre_eV": -4.38, "lower_mark_eV": -5.0, "upper_mark_eV": -3.9}, "O 2p": {"electrons_per_atom": 4.9, "centre_eV": -4.95, "lower_mark_eV": -6.1, "upper_mark_eV": -3.6}}, "states_at_the_fermi_level_per_eV_per_atom": 0.17, "mean_states_per_eV_per_atom_in_ranges_from_the_fermi_level": {"−1.5 to 0 eV": 0.13, "−0.3 to 0 eV": 0.2, "0 to 0.3 eV": 0.16, "0 to 1.5 eV": 0.31}, "shares_at_the_fermi_level_percent": {"Y 4d": 53, "O 2p": 4, "Au 5d": 3, "the rest": 40}, "states_at_the_fermi_level_per_eV_per_atom_of_its_element": {"Y 4d": 0.23, "Au 5d": 0.027, "O 2p": 0.018}}, "ground_state": {"method": "r²SCAN", "program": "our DFT code", "energy_above_hull_meV_per_atom": 49, "magnetic_order": "none"}, "notes_on_the_results": {"notes": ["Within 1.5 eV of the Fermi level the density of states, per eV and atom and averaged over about 0.1 eV, is highest (0.98) at +1.40 eV. Unaveraged, it is under 0.002, as in a gap or a very light band, from about −1.92 to −1.12 eV.", "The rest of the states lies in shells that aren't named, such as most elements' outer s, or in no orbital, as between the atoms. At the Fermi level it is so large that the named shells are a poor description. Most metals' empty p shells aren't projected on, so their neighbours' counts and shares take in part of that weight."]}, "run_times": {"this_property": ["Our DFT code, r²SCAN single point with density of states (5 atoms, 10×10×10 k-mesh, 18×18×18 k-mesh for the density of states): 11 s on 16 vCPUs (AMD EPYC)."]}}